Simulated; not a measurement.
{"material": "amorphous Hf₀.₈Al₀.₂O₁.₃₈N₀.₃₅ on monolayer WSe₂", "family": "amorphous insulators on monolayer channels", "design": {"channel": "WSe2", "host": "Hf", "guest": "Al", "share": 0.2, "nitrogen": 0.2}, "what": "one periodic stack of amorphous Hf₀.₈Al₀.₂O₁.₃₈N₀.₃₅ and monolayer WSe₂, with two interfaces", "formula": "Al9Hf37W12H8N17O66Se24", "method": "A stack is periodic, with one perfect trigonal prismatic sheet of 12 formula units between the two faces of a film of the insulator. The film was melted and quenched alone by the learned potential PET-MAD, with every mass set to 25 u, and four hydrogens on each face, which extra anions balance (two H₂O in an oxide). Restraints kept it within 21 Å, the anions apart, and each hydrogen on an anion near its face. That potential, with D3's dispersion, laid the sheet on the film and set the stack's height. Then r²SCAN+rVV10 relaxed its atoms for up to about eight steps at Γ, and r²SCAN at one other k-point lined up the sheet and the film's middle by the potentials at their atoms. The insulator's edges are medians over 6 cells of the glass alone, which PET-MAD quenched and r²SCAN relaxed. They are from PBE0 with 1/ε∞ of exact exchange, in one snapshot of PET-MAD's zero-point and 300 K vibrations. The sheet is cut from the 2H crystal, as r²SCAN+rVV10 relaxes that. Its edges are the free sheet's in HSE06, each moved as spin–orbit coupling moves r²SCAN's. The code is our DFT code, but for the crystal, the spin–orbit shifts and the glass's ε∞, which are VASP's.", "check_against_measurements": {"summary": "This method failed its check, against 20 barriers for holes by photoemission on MoS₂ and WS₂ of one or more layers. A change of insulator was 1.31 eV off (root mean square), where 0.5 was allowed and predicting no change gives 1.28. The values were 1.0 eV off, and the worst, one each of TiO₂ and ZnO, 2.5 eV. Three changes of channel on silica were 0.95 eV off, against 0.57. Six conduction edges by internal photoemission were from 0.4 eV too low to 1.4 eV too high. These figures are from before hydrogen was tethered to the anions in the melt. The channel's gap, which the barrier for electrons subtracts, is unchecked, as are the density, the permittivity and the bonds.", "properties": {}}, "caveats": ["The barriers rest on the dipoles of the film's faces, which the potential and the assumed amount of hydrogen set, and the standard errors leave that out. The potential feels no long-range field, and nothing keeps a film unpolarised. So a stack's barriers are for the film's middle, between faces whose own can differ by 2 eV. An insulator that is grown on a sheet may meet it quite differently, and its screening of the sheet's gap isn't included.", "A stack has a gap if r²SCAN gives it over 0.3 eV at its one k-point. The others are averaged in, and the mean is unsound if they are the majority.", "By our own rule, a cell is partly crystallised if its cations' strongest Bragg peak is over half a perfect crystal's. Glassy ones have 0.15 to 0.4 of it, and some lie between.", "The hybrid's gaps of these glasses can miss those of real films by about 2 eV either way. Silica's is 9.9 eV against a measured 8.9 (Afanas'ev and Stesmans, 2000).", "The quick quench leaves defects in some films, such as molecules of water, or silicon with under four anions."], "this_stack": {"electron_barrier_ev": 1.579, "hole_barrier_ev": 1.53, "r2scan_gap_at_one_k_point_ev": 1.833}, "mean_of_all_stacks": {"electron_barrier_ev": 1.366, "hole_barrier_ev": 1.744, "percent_with_a_gap": 100.0}, "partly_crystallised": false, "strongest_bragg_peak_of_the_cations": 0.297, "closest_pair_across_without_hydrogen": {"atoms": "Se–N", "angstrom": 3.13}, "hydrogens_on_no_anion": 0, "oxygens_with_two_or_more_hydrogens": 0, "quench_ps": 14.1, "structure_from_learned_potential": {"lattice_angstrom": [[11.424, 0.0, 0.0], [-5.712, 9.894, 0.0], [0.0, 0.0, 25.83]], "sites_fractional": [["W", 0.1618, 0.6653, 0.0657], ["Se", 0.8295, 0.3333, 0.0008], ["Se", 0.8288, 0.3326, 0.1302], ["W", 0.3291, 0.9991, 0.066], ["Se", 0.9954, 0.666, 0.0014], ["Se", 0.9956, 0.665, 0.1305], ["W", 0.162, 0.1667, 0.0662], ["Se", 0.829, 0.8318, 0.0014], ["Se", 0.828, 0.8323, 0.1302], ["W", 0.3281, 0.4985, 0.0654], ["Se", 0.9961, 0.1659, 0.0012], ["Se", 0.9948, 0.1661, 0.1302], ["W", 0.4945, 0.8319, 0.0649], ["Se", 0.1621, 0.4992, 0.0009], ["Se", 0.1618, 0.4987, 0.13], ["W", 0.4954, 0.3327, 0.0657], ["Se", 0.1611, 0.9991, 0.0028], ["Se", 0.1625, 0.9993, 0.1306], ["W", 0.662, 0.6656, 0.0656], ["Se", 0.3286, 0.3319, 0.0013], ["Se", 0.329, 0.333, 0.1303], ["W", 0.8295, 0.9992, 0.0654], ["Se", 0.4955, 0.6653, 0.0009], ["Se", 0.4943, 0.6652, 0.1294], ["W", 0.6625, 0.1676, 0.0651], ["Se", 0.328, 0.8326, 0.0011], ["Se", 0.3289, 0.8321, 0.1299], ["W", 0.829, 0.4991, 0.0658], ["Se", 0.4948, 0.1657, 0.0013], ["Se", 0.4959, 0.1663, 0.1299], ["W", 0.9946, 0.8314, 0.0664], ["Se", 0.6622, 0.4991, 0.0013], ["Se", 0.6621, 0.4992, 0.1301], ["W", 0.9953, 0.3326, 0.0655], ["Se", 0.6625, 0.9993, 0.001], ["Se", 0.662, 0.0009, 0.1283], ["Hf", 0.327, 0.6295, 0.597], ["O", 0.8993, 0.0309, 0.5953], ["O", 0.6869, 0.3742, 0.4835], ["Al", 0.8631, 0.1772, 0.4657], ["O", 0.1786, 0.1014, 0.5814], ["Hf", 0.1836, 0.0788, 0.3105], ["O", 0.9966, 0.9065, 0.3964], ["O", 0.3887, 0.8413, 0.2708], ["Hf", 0.9617, 0.7449, 0.6927], ["O", 0.1324, 0.5992, 0.568], ["Hf", 0.8779, 0.4668, 0.4488], ["O", 0.2295, 0.1492, 0.4833], ["O", 0.4561, 0.7455, 0.4589], ["Hf", 0.5328, 0.9029, 0.5233], ["Hf", 0.9688, 0.918, 0.5688], ["O", 0.2875, 0.0079, 0.8885], ["O", 0.4192, 0.7799, 0.3638], ["O", 0.8526, 0.2785, 0.5218], ["O", 0.3936, 0.2626, 0.8134], ["Hf", 0.494, 0.2544, 0.7474], ["O", 0.0942, 0.1186, 0.6797], ["Hf", 0.4964, 0.5467, 0.695], ["O", 0.5347, 0.0441, 0.3727], ["Hf", 0.2383, 0.2823, 0.5393], ["N", 0.6236, 0.8456, 0.238], ["Hf", 0.3335, 0.0672, 0.5332], ["Hf", 0.4252, 0.4546, 0.8049], ["Hf", 0.0625, 0.4093, 0.5368], ["Hf", 0.9612, 0.1647, 0.6501], ["O", 0.0507, 0.3717, 0.6944], ["N", 0.9418, 0.6719, 0.462], ["Hf", 0.6193, 0.5677, 0.3472], ["O", 0.7684, 0.2694, 0.3175], ["O", 0.277, 0.646, 0.7401], ["Hf", 0.5754, 0.9092, 0.6503], ["O", 0.5551, 0.1285, 0.5284], ["Al", 0.0983, 0.5129, 0.307], ["Al", 0.8765, 0.2157, 0.355], ["O", 0.0407, 0.3452, 0.3313], ["N", 0.5385, 0.6594, 0.7633], ["O", 0.8145, 0.2713, 0.419], ["N", 0.4874, 0.5456, 0.2852], ["O", 0.9064, 0.5535, 0.6868], ["Hf", 0.6149, 0.9114, 0.3957], ["N", 0.6148, 0.7524, 0.6658], ["Hf", 0.3492, 0.0283, 0.8178], ["N", 0.1579, 0.8711, 0.666], ["O", 0.3866, 0.3971, 0.4737], ["O", 0.3626, 0.0405, 0.6082], ["Hf", 0.0265, 0.7357, 0.3803], ["Hf", 0.261, 0.639, 0.4172], ["O", 0.5868, 0.5281, 0.544], ["Al", 0.2213, 0.4826, 0.7087], ["Al", 0.594, 0.3786, 0.5378], ["Hf", 0.3423, 0.9002, 0.3328], ["Hf", 0.8692, 0.369, 0.6954], ["O", 0.1571, 0.8801, 0.3283], ["O", 0.8756, 0.7699, 0.6256], ["O", 0.8299, 0.7042, 0.3449], ["O", 0.4247, 0.267, 0.6721], ["N", 0.38, 0.5772, 0.8523], ["O", 0.3862, 0.0922, 0.3048], ["O", 0.9369, 0.1476, 0.4078], ["O", 0.8412, 0.2611, 0.6277], ["O", 0.3024, 0.4152, 0.7478], ["Al", 0.2519, 0.8601, 0.6082], ["Hf", 0.0642, 0.0926, 0.4362], ["O", 0.3397, 0.8647, 0.5293], ["O", 0.7694, 0.8835, 0.4193], ["Hf", 0.428, 0.7318, 0.8008], ["N", 0.2102, 0.1817, 0.3778], ["Hf", 0.601, 0.1687, 0.4518], ["O", 0.6685, 0.4302, 0.3073], ["O", 0.4441, 0.4016, 0.3663], ["Al", 0.8338, 0.4509, 0.3114], ["Hf", 0.8463, 0.8937, 0.3449], ["Hf", 0.1234, 0.7223, 0.5018], ["O", 0.6265, 0.7596, 0.3395], ["O", 0.6226, 0.5186, 0.6454], ["N", 0.35, 0.8616, 0.7997], ["O", 0.6683, 0.336, 0.5899], ["O", 0.3122, 0.0604, 0.7397], ["O", 0.635, 0.913, 0.7952], ["O", 0.545, 0.1454, 0.7966], ["O", 0.0532, 0.2376, 0.4921], ["N", 0.333, 0.5154, 0.6525], ["O", 0.1554, 0.6526, 0.3537], ["O", 0.1315, 0.8589, 0.556], ["Hf", 0.7143, 0.8355, 0.7367], ["Hf", 0.6667, 0.0799, 0.7577], ["O", 0.2597, 0.5451, 0.2863], ["O", 0.0946, 0.7554, 0.7544], ["O", 0.9889, 0.9973, 0.2946], ["N", 0.7616, 0.0245, 0.6986], ["Hf", 0.4961, 0.5943, 0.4918], ["O", 0.7601, 0.0278, 0.3402], ["O", 0.2521, 0.2505, 0.2743], ["Al", 0.5944, 0.3523, 0.6471], ["O", 0.6437, 0.0226, 0.5862], ["Hf", 0.5744, 0.224, 0.3288], ["O", 0.2799, 0.4887, 0.5318], ["O", 0.5679, 0.2864, 0.397], ["N", 0.8308, 0.2727, 0.7656], ["O", 0.4006, 0.0989, 0.4542], ["Hf", 0.289, 0.8314, 0.7197], ["O", 0.2047, 0.7998, 0.4314], ["O", 0.993, 0.9518, 0.4915], ["O", 0.0995, 0.3007, 0.5906], ["O", 0.562, 0.4508, 0.7513], ["Hf", 0.2431, 0.0851, 0.6625], ["N", 0.0803, 0.5271, 0.4679], ["N", 0.6704, 0.0282, 0.4646], ["O", 0.5015, 0.9753, 0.7086], ["O", 0.8652, 0.803, 0.7398], ["Al", 0.7175, 0.2069, 0.5747], ["O", 0.9737, 0.5244, 0.2736], ["Hf", 0.2791, 0.3906, 0.3265], ["O", 0.4198, 0.2688, 0.5502], ["O", 0.6557, 0.29, 0.6972], ["N", 0.3511, 0.7919, 0.6403], ["Hf", 0.38, 0.2607, 0.4241], ["O", 0.8909, 0.5222, 0.3751], ["N", 0.7778, 0.7841, 0.5334], ["N", 0.5175, 0.7321, 0.5613], ["O", 0.6307, 0.6163, 0.4337], ["Hf", 0.6738, 0.6877, 0.5977], ["Hf", 0.4518, 0.7088, 0.2923], ["Hf", 0.8267, 0.7722, 0.4623], ["O", 0.283, 0.4965, 0.3918], ["H", 0.6788, 0.8066, 0.2225], ["H", 0.4751, 0.4808, 0.2558], ["H", 0.593, 0.8804, 0.2073], ["H", 0.6883, 0.93, 0.2587], ["H", 0.3287, 0.5585, 0.8862], ["H", 0.0767, 0.702, 0.7851], ["H", 0.9134, 0.287, 0.7858], ["H", 0.2613, 0.0336, 0.9198]]}, "structure_after_r2scan": {"lattice_angstrom": [[11.424, 0.0, 0.0], [-5.712, 9.894, 0.0], [0.0, 0.0, 25.83]], "sites_fractional": [["W", 0.1438, 0.7221, 0.0836], ["Se", 0.8104, 0.3892, 0.0189], ["Se", 0.8097, 0.3891, 0.1485], ["W", 0.3107, 0.0554, 0.0835], ["Se", 0.9774, 0.7212, 0.0185], ["Se", 0.9775, 0.7219, 0.1484], ["W", 0.1433, 0.2218, 0.0839], ["Se", 0.8104, 0.8886, 0.0187], ["Se", 0.8134, 0.8888, 0.1466], ["W", 0.3084, 0.5537, 0.0833], ["Se", 0.9771, 0.2224, 0.019], ["Se", 0.9767, 0.2219, 0.1488], ["W", 0.4754, 0.8881, 0.0837], ["Se", 0.1424, 0.5547, 0.0188], ["Se", 0.1432, 0.5551, 0.1484], ["W", 0.4764, 0.3888, 0.0838], ["Se", 0.1445, 0.0561, 0.0188], ["Se", 0.1438, 0.0545, 0.1483], ["W", 0.6431, 0.7213, 0.0833], ["Se", 0.3096, 0.3878, 0.0188], ["Se", 0.3093, 0.3885, 0.1485], ["W", 0.8108, 0.0561, 0.0834], ["Se", 0.476, 0.7216, 0.0189], ["Se", 0.4738, 0.7185, 0.1476], ["W", 0.6431, 0.2238, 0.0833], ["Se", 0.3102, 0.8886, 0.0187], ["Se", 0.3095, 0.8889, 0.1485], ["W", 0.8105, 0.5556, 0.0836], ["Se", 0.4765, 0.2227, 0.0187], ["Se", 0.4765, 0.2224, 0.1486], ["W", 0.9786, 0.8881, 0.0829], ["Se", 0.6433, 0.555, 0.0189], ["Se", 0.6439, 0.5557, 0.1484], ["W", 0.9763, 0.3884, 0.0839], ["Se", 0.6428, 0.0554, 0.0191], ["Se", 0.6435, 0.0579, 0.1472], ["Hf", 0.3316, 0.6136, 0.5921], ["O", 0.9066, 0.0159, 0.5904], ["O", 0.691, 0.3579, 0.478], ["Al", 0.8698, 0.1609, 0.4605], ["O", 0.1851, 0.0864, 0.5755], ["Hf", 0.1871, 0.0614, 0.3046], ["O", 0.999, 0.8861, 0.3917], ["O", 0.3825, 0.8206, 0.2672], ["Hf", 0.9682, 0.7298, 0.6881], ["O", 0.1361, 0.5831, 0.5628], ["Hf", 0.882, 0.4484, 0.4436], ["O", 0.2337, 0.1328, 0.477], ["O", 0.4635, 0.7307, 0.4531], ["Hf", 0.5382, 0.8879, 0.5186], ["Hf", 0.9761, 0.9023, 0.5642], ["O", 0.282, 0.9921, 0.8834], ["O", 0.4229, 0.7623, 0.3585], ["O", 0.8562, 0.2638, 0.5157], ["O", 0.4013, 0.2507, 0.8089], ["Hf", 0.4995, 0.2403, 0.7427], ["O", 0.0976, 0.0997, 0.6743], ["Hf", 0.5016, 0.5318, 0.6903], ["O", 0.5398, 0.0268, 0.3679], ["Hf", 0.2412, 0.265, 0.5335], ["N", 0.6361, 0.8704, 0.2466], ["Hf", 0.3381, 0.051, 0.5279], ["Hf", 0.4325, 0.4416, 0.8004], ["Hf", 0.0657, 0.3926, 0.533], ["Hf", 0.9637, 0.1466, 0.646], ["O", 0.0549, 0.3546, 0.6897], ["N", 0.9481, 0.6549, 0.4559], ["Hf", 0.6226, 0.5492, 0.3413], ["O", 0.7728, 0.251, 0.3125], ["O", 0.2853, 0.632, 0.735], ["Hf", 0.5832, 0.8939, 0.6456], ["O", 0.5604, 0.1114, 0.523], ["Al", 0.1031, 0.4962, 0.3011], ["Al", 0.8814, 0.1983, 0.3499], ["O", 0.0466, 0.3277, 0.3254], ["N", 0.545, 0.6441, 0.7595], ["O", 0.8193, 0.2537, 0.4132], ["N", 0.4964, 0.535, 0.2788], ["O", 0.914, 0.539, 0.682], ["Hf", 0.618, 0.8918, 0.3921], ["N", 0.6218, 0.7364, 0.6618], ["Hf", 0.3524, 0.0129, 0.8125], ["N", 0.1636, 0.8562, 0.6611], ["O", 0.3901, 0.3803, 0.4678], ["O", 0.3671, 0.0247, 0.6027], ["Hf", 0.029, 0.7164, 0.375], ["Hf", 0.265, 0.6211, 0.4119], ["O", 0.5918, 0.5127, 0.5382], ["Al", 0.226, 0.4665, 0.7041], ["Al", 0.598, 0.3629, 0.5322], ["Hf", 0.3427, 0.8817, 0.3298], ["Hf", 0.8742, 0.3535, 0.6899], ["O", 0.1588, 0.8627, 0.3238], ["O", 0.8822, 0.7548, 0.621], ["O", 0.8337, 0.6852, 0.3386], ["O", 0.4301, 0.2517, 0.6668], ["N", 0.3886, 0.5655, 0.8473], ["O", 0.388, 0.0749, 0.3009], ["O", 0.9441, 0.1323, 0.4021], ["O", 0.8476, 0.2473, 0.6214], ["O", 0.3089, 0.4007, 0.743], ["Al", 0.2563, 0.8443, 0.6038], ["Hf", 0.0675, 0.0731, 0.4313], ["O", 0.3451, 0.8497, 0.5216], ["O", 0.7767, 0.8684, 0.415], ["Hf", 0.4383, 0.7211, 0.7967], ["N", 0.2126, 0.1622, 0.3721], ["Hf", 0.6064, 0.153, 0.4467], ["O", 0.6715, 0.411, 0.3018], ["O", 0.4464, 0.3844, 0.3599], ["Al", 0.8366, 0.432, 0.3058], ["Hf", 0.85, 0.8739, 0.3406], ["Hf", 0.1299, 0.707, 0.4962], ["O", 0.6294, 0.7414, 0.336], ["O", 0.6262, 0.5019, 0.6399], ["N", 0.3577, 0.8491, 0.7949], ["O", 0.6712, 0.3189, 0.5844], ["O", 0.3167, 0.047, 0.7354], ["O", 0.6451, 0.8995, 0.7917], ["O", 0.5499, 0.1313, 0.7911], ["O", 0.0554, 0.2195, 0.4871], ["N", 0.3373, 0.5002, 0.6475], ["O", 0.1589, 0.6337, 0.3483], ["O", 0.1372, 0.8424, 0.5512], ["Hf", 0.7208, 0.8191, 0.7329], ["Hf", 0.6713, 0.0633, 0.7539], ["O", 0.2641, 0.5279, 0.2807], ["O", 0.1007, 0.7432, 0.7499], ["O", 0.9913, 0.9792, 0.2901], ["N", 0.766, 0.0082, 0.6934], ["Hf", 0.4985, 0.5762, 0.4868], ["O", 0.7641, 0.0111, 0.3365], ["O", 0.2546, 0.2343, 0.2689], ["Al", 0.5996, 0.3366, 0.6419], ["O", 0.6491, 0.008, 0.5814], ["Hf", 0.5778, 0.2048, 0.3232], ["O", 0.2849, 0.4727, 0.5262], ["O", 0.5719, 0.2695, 0.391], ["N", 0.8347, 0.2559, 0.7605], ["O", 0.4062, 0.0835, 0.4487], ["Hf", 0.2951, 0.8142, 0.7149], ["O", 0.2107, 0.7836, 0.4248], ["O", 0.9994, 0.9329, 0.4868], ["O", 0.1056, 0.2857, 0.5854], ["O", 0.5672, 0.4369, 0.7458], ["Hf", 0.2487, 0.0694, 0.6581], ["N", 0.0851, 0.5113, 0.4629], ["N", 0.6767, 0.0116, 0.4598], ["O", 0.5075, 0.957, 0.704], ["O", 0.871, 0.7869, 0.7356], ["Al", 0.7219, 0.1912, 0.5691], ["O", 0.977, 0.5066, 0.2682], ["Hf", 0.2792, 0.3724, 0.3211], ["O", 0.4244, 0.2525, 0.5436], ["O", 0.6621, 0.2761, 0.6921], ["N", 0.3568, 0.7772, 0.6348], ["Hf", 0.3838, 0.244, 0.4182], ["O", 0.8951, 0.5029, 0.3695], ["N", 0.7864, 0.7672, 0.5291], ["N", 0.5235, 0.7163, 0.5564], ["O", 0.6349, 0.5994, 0.4288], ["Hf", 0.6799, 0.6717, 0.593], ["Hf", 0.4571, 0.6957, 0.287], ["Hf", 0.831, 0.7535, 0.4577], ["O", 0.2848, 0.4771, 0.3874], ["H", 0.7055, 0.8527, 0.229], ["H", 0.4725, 0.4636, 0.2508], ["H", 0.6055, 0.9145, 0.2197], ["H", 0.6871, 0.9426, 0.2751], ["H", 0.3263, 0.5379, 0.8786], ["H", 0.0819, 0.6946, 0.782], ["H", 0.92, 0.2678, 0.7779], ["H", 0.2673, 0.0485, 0.9067]]}, "definitions": "The barrier for holes is the channel's valence edge less the insulator's, and that for electrons is the insulator's conduction edge less the channel's. By our own rule, the glass's valence edge passes over one filled level for every 20 anions, which in oxides usually puts it 0.2 to 0.7 eV under the highest, and with nitrogen can put it further. Its conduction edge passes over up to as many empty levels that are spread over fewer than ten atoms.", "run_times": ["r²SCAN and HSE06 on the channel in our DFT code, 2 runs (3 to 12 atoms): 24 to 45 s each on 16 vCPUs (AMD EPYC, Intel Xeon).", "melt, quench and vibrations of the glass with PET-MAD, 6 runs (109 atoms): 2,021 to 3,197 s each on 4 vCPUs (AMD EPYC).", "r²SCAN relaxation of the glass in our DFT code, 6 runs (109 atoms): 165 to 440 s each on 16 vCPUs (AMD EPYC).", "levels of the glass in our DFT code, once with HSE06 and twice with dielectric-dependent PBE0, 6 runs (109 atoms): 573 to 859 s each on 16 vCPUs (AMD EPYC, Intel Xeon).", "melt and quench of the film with PET-MAD, 16 runs (137 atoms): 1,731 to 6,063 s each on 4 vCPUs (AMD EPYC).", "relaxation of the sheet on the film with PET-MAD and D3, 16 runs (173 atoms): 442 to 648 s each on 4 vCPUs (AMD EPYC).", "r²SCAN+rVV10 relaxation of the stack in our DFT code, 16 runs (173 atoms): 139 to 261 s each on 16 vCPUs (AMD EPYC, Intel Xeon)."]}